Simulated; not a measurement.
{"formula": "CsLuF4", "space_group": "Cmcm", "property": "effective masses", "method": {"name": "r²SCAN without spin–orbit coupling or phonons, as the bare bands' conductivity masses, averaged over each edge's carriers at 300 K", "program": "The DFT code and BoltzTraP2 26.3.1", "known_error": "We have no test on bands as narrow as its holes', whose masses depend strongly on the functional, and whose real carriers often hop as small polarons, while in our tests the electrons' masses of 12 semiconductors were 8% off HSE06's."}, "notes": ["A carrier's mass is the harmonic mean over directions.", "The distance to the next band is the least at one k-point, among the states within 0.1 eV of the edge.", "A density-of-states mass gives the effective density of states at 300 K, and can lie under the conductivity mass where a band isn't parabolic.", "Spin–orbit coupling on its heavy atoms can change the masses markedly.", "r²SCAN puts lutetium's filled 4f level too high, so it may form the valence top here or mix into it, where a real crystal's doesn't.", "Values are capped at 50 mₑ. A heavier mass is only rough, and the interpolation's noise can make it far too light.", "Coordinates of k are in the reciprocal axes of the conventional cell.", "The remaining notes are on the crystal's structure and ground state.", "r²SCAN puts Lu's filled 4f levels above fluorine's 2p band, so a fluoride's gap can be too narrow in r²SCAN. In our tests two Lu fluorides' gaps lay 1.2 to 1.3 eV under those with Y in place of Lu, against 0.2 to 0.3 in HSE06.", "The gap of a halide in r²SCAN is typically 25 to 35% too narrow, by our tests."], "caution": "Some of these results are doubtful; see the notes after them.", "structure": {"cell": {"a": 4.315, "b": 14.035, "c": 8.429}, "sites": [["Cs", "4c", 0, 0.268, 0.25], ["Lu", "4a", 0, 0, 0], ["F", "4b", 0, 0.5, 0], ["F", "4c", 0, 0.0329, 0.25], ["F", "8f", 0, 0.1466, 0.5482]], "relaxed_in": "r²SCAN", "starting_structure": "a calculated one, made by putting other elements into a structure from the Materials Project or the Crystallography Open Database and relaxing it with the learned potential PET-OMat"}, "values": {"electron_mass_mₑ": 0.55, "electron_masses_by_direction_mₑ": {"along b": 0.53, "along a": 0.54, "along c": 0.57}, "electron_density_of_states_mass_mₑ": 0.54, "effective_density_of_conduction_states_at_300_K_per_cm3": 1e+19, "conduction_bottom_at": "Γ", "distance_to_the_next_conduction_band_eV": 1.49, "hole_mass_mₑ": 40, "hole_masses_by_direction_mₑ": {"along a": 27, "along c": 38, "along b": "over 50"}, "hole_density_of_states_mass_mₑ": 27, "effective_density_of_valence_states_at_300_K_per_cm3": 3.5e+21, "valence_top_at": "zone-boundary point k = (0, 1, 0)", "distance_to_the_next_valence_band_eV": 0.0}, "ground_state": {"method": "r²SCAN", "program": "dft", "energy_above_hull_meV_per_atom": 35, "magnetic_order": "none"}, "notes_on_the_results": {"notes": ["The valence band comes within 0.02 eV of its top at Γ too.", "Holes, whose edge lies at the zone-boundary point k = (0, 1, 0): 27.3 mₑ along a, 37.8 along c and 84 along b, with a harmonic mean of 40.0. Their band comes within 0.02 eV of that edge at Γ, where the gap counts as direct. Their density-of-states mass, with all bands and valleys, is 26.7 mₑ. At the edge's own wavevector, the next band lies 0.07 eV lower. Among the states within 0.1 eV of the edge, that vertical distance falls to zero.", "HSE06 puts a band edge in another valley, so the masses may differ from these.", "A check of the slopes at some points suggests that the interpolation makes the holes about 9% too heavy."]}, "run_times": {"this_property": ["r²SCAN single point with band energies, 2 runs (12 atoms, 48 k-points): 18 s (bands at 52 k-points) and 24 s (bands at 63 k-points) on 4 vCPUs (Intel Xeon).", "r²SCAN single point with band energies, 3 runs (12 atoms, 48 k-points): from 12 s (bands at 127 k-points) to 40 s (bands at 320 k-points) on 16 vCPUs (Intel Xeon), summing to 75 s.", "BoltzTraP2, band interpolation and Boltzmann transport (12 atoms, 11 bands, 206 irreducible k-points): 8 s on 4 vCPUs (Intel Xeon).", "Together these used 23 vCPU-minutes."]}}